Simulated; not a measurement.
{"formula": "Pd(IO3)2", "space_group": "Pbca", "property": "relaxed structure and ground state", "method": {"name": "AM05", "program": "VASP 6.6.1", "in_general": "The crystal is relaxed with density functional theory in VASP, a plane-wave PAW code, using AM05, a GGA functional, with spin. DFT starts from a learned potential's guess (PET-MAD or PET-OMat) where that lies near the starting structure, and from the starting structure too where the guess goes far. A few collinear magnetic orders are tried wherever a moment survives, and the relaxation keeps the starting symmetry unless such an order lowers it. All this is at 0 K, for perfectly ordered crystals, without zero-point energy, spin–orbit coupling, a Hubbard U or long-range dispersion forces. VASP gives the energies, forces and stresses, and our own optimiser moves the atoms and the cell, with the stress corrected for the finite cutoff."}, "values": {"volume_Å3_per_atom": 16.41, "density_g_per_cm3": 5.13, "band_gap_eV": 1.23, "least_direct_gap_eV": 1.29, "magnetic_order": "none"}, "structure": {"cell": {"a": 6.394, "b": 6.452, "c": 14.321}, "sites": [["Pd", "4a", 0, 0, 0], ["I", "8c", 0.0759, 0.0902, 0.3548], ["O", "8c", 0.0716, 0.6775, 0.6082], ["O", "8c", 0.1996, 0.0175, 0.4667], ["O", "8c", 0.2073, 0.7116, 0.2944]], "relaxed_in": "AM05", "starting_structure": "a measured one from the Crystallography Open Database", "before_relaxation": {"space_group": "Pbca", "cell": {"a": 5.839, "b": 6.037, "c": 15.071}, "sites": [["Pd", "4a", 0, 0, 0], ["I", "8c", 0.0369, 0.0905, 0.3486], ["O", "8c", 0.1213, 0.6716, 0.6045], ["O", "8c", 0.1838, 0.0044, 0.448], ["O", "8c", 0.2449, 0.7341, 0.2859]]}}, "measured": ["Measured at an unlisted temperature: a = 5.839 Å, b = 6.037 Å and c = 15.071 Å (Sun et al., Inorganic Chemistry, 2010; COD 4316838). The relaxed volume is 11.2% larger. In the measured cell, the relaxed fractional coordinates put the farthest atom 0.31 Å from its measured place."], "notes_on_the_results": {"notes": ["Relaxed Pd(IO₃)₂: space group Pbca, 36 atoms in the primitive cell, 16.41 Å³ per atom, 5.13 g/cm³", "Neighbours: Pd has 4 O at 1.98 Å [PdO₄ square, angles 86 to 94°]. I has 3 O (1 at 1.81 and 2 at 1.85 Å) [IO₃ trigonal pyramid]. O1 has 1 I at 1.85 Å and 1 Pd at 1.98 Å (I–O–Pd 125°). O2 has 1 I at 1.85 Å and 1 Pd at 1.98 Å (I–O–Pd 130°). O3 has 1 I at 1.81 Å.", "The strongest bonds, judged by their lengths, form layers, and the shortest contact between those is O–O at 2.89 Å.", "Elemental O couldn't be calculated in AM05, so there is no formation energy.", "Magnetism: no moments survive from a start with parallel spins.", "Band gap (AM05): 1.23 eV, indirect, from the zone-boundary point k = (0.5, 0.5, 0.5) to a point near k = (0, 0.24, 0). The least direct gap is 1.29 eV, at a point near k = (0, 0.18, 0). Here k is in the reciprocal axes of the conventional cell."]}, "run_times": {"this_calculation": ["The learned potential PET-MAD, first guess at the structure, which DFT may not use (36 atoms): 17 s on 4 vCPUs (Intel Xeon).", "VASP, AM05 single point (36 atoms, 12 k-points, spin-polarised, light settings): 3.3 min on 32 vCPUs (AMD EPYC).", "The learned potential PET-OMat, finite-difference Hessian to precondition DFT's relaxation, 3 runs (36 atoms): 10 to 11 s each on 4 vCPUs, summing to 31 s.", "VASP, AM05 relaxation, 3 runs (36 atoms): from 4.6 min (8 k-points, 3 steps) to 17 min (12 k-points, 11 steps) on 32 vCPUs (AMD EPYC), summing to 34 min.", "VASP, AM05 single point with band energies (36 atoms, 18 k-points, bands at 68 k-points): 8.8 min on 32 vCPUs (AMD EPYC).", "Together these used 24 vCPU-hours."]}}